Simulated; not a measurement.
{"formula": "KH3Se2O6", "space_group": "Pbcn", "property": "the gap in a hybrid whose share of exact exchange follows the crystal's screening", "method": {"name": "a dielectric-dependent hybrid, starting from the crystal as relaxed in r²SCAN+rVV10", "program": "dft", "run_in": "DD-r²SCANH with spin–orbit coupling", "in_general": "DD-r²SCANH is r²SCAN with a share 1/ε∞ of exact exchange at every range. Elements beyond Ni bring spin–orbit coupling, except beside some lanthanides. Zero-point motion, narrowing wide gaps by up to 1 eV, is omitted. Allowing for both, over 39 solids (Riemelmoser et al., 2026, Nat. Commun. 17, 8323) its mean error was 0.1 eV for gaps under 4.5 eV and 0.4 above. HSE06 rivals it only below 2 eV. The DFT code gives the permittivity and the levels, and our own scripts find the band edges among them.", "caveats": ["This hybrid has no fitted number, but its authors chose r²SCAN as its base by agreement with measured band gaps, and this crystal may have been among those compared.", "In the real crystal, the H of each of the shortest hydrogen bonds lies in one of two places at random. Here it lies midway between them."]}, "values": {"band_gap_by_DD-r²SCANH_in_eV": 7.99, "excess_of_the_least_direct_gap_over_the_band_gap_by_DD-r²SCANH_in_eV": 0, "electronic_permittivity_by_r²SCAN": 2.84}, "structure": {"cell": {"a": 15.927, "b": 6.075, "c": 6.246}, "sites": [["K", "4c", 0, 0.1815, 0.25], ["H", "4c", 0, 0.62, 0.25], ["H", "8d", 0.1751, 0.0649, 0.5356], ["Se", "8d", 0.1505, 0.3208, 0.7971], ["O", "8d", 0.0638, 0.3894, 0.6443], ["O", "8d", 0.1124, 0.1091, 0.9359], ["O", "8d", 0.2103, 0.1889, 0.5973]], "relaxed_in": "r²SCAN+rVV10", "starting_structure": "a calculated one from the Materials Project"}, "notes_on_the_results": {"notes": ["The DFT code calculated the crystal as relaxed in r²SCAN+rVV10, with no atom moved, in the dielectric-dependent hybrid DD-r²SCANH, which here is r²SCAN with 35.3% exact exchange at every range.", "That share is the inverse of the electronic permittivity, which by perturbation theory in r²SCAN is 2.84, the mean of the principal values 2.69, 2.85 and 2.96.", "Band gap in DD-r²SCANH, with spin–orbit coupling: 7.99 eV, direct, at Γ. Without the coupling the band gap is 8.00 eV. The change that the coupling makes was found on a coarser k-mesh."]}, "run_times": {"this_calculation": ["r²SCAN DFPT permittivity and Born charges with their ground state (48 atoms, 18 k-points, further k-points of its own for the field's response): 28 s on 16 vCPUs (Intel Xeon).", "r²SCAN-based global hybrid single point with band energies, 2 runs (48 atoms): 2.4 min (8 k-points, bands at 4 k-points) and 5.2 min (12 k-points, bands at 6 k-points) on 16 vCPUs (AMD EPYC).", "r²SCAN+SOC single point with band energies (48 atoms, 12 k-points, with a search for the band edges over many further k-points): 45 s on 16 vCPUs (AMD EPYC).", "r²SCAN-based global hybrid+SOC single point (48 atoms, 8 k-points): 12 min on 32 vCPUs (AMD EPYC).", "Together these used 8.6 vCPU-hours."]}}